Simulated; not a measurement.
{"step": "SiHBr3* → SiBr3* + H*", "face": "HfSi(210)", "about": "Part of a network of reactions for the thermal atomic layer deposition of HfSi on itself. The slab was cut from the crystal at rev-vdW-DF2's lattice (a = 6.878, b = 3.778, c = 5.234 Å), and is 6.0 Å thick, with its lowest 42% of atoms held and Si outermost. In rev-vdW-DF2 it had the lowest surface energy of 39 endings of 9 low-index faces that aren't polar, each in its smallest cell, at chemical potentials midway between those of the film's equilibria with its two neighbouring solids. In rev-vdW-DF2's tests of this slab with Cl, CO and an adatom, a finer k-mesh than the energies' moved an energy of adsorption by up to 0.004 eV (0.2%), a wider cell (where the site was the same) by 0.009 eV (0.5%), and more held layers by 0.07 eV (4.1%), where the percentages are of those energies' mean size.", "method": "Plane-wave PAW DFT in our DFT code. rev-vdW-DF2 made the structures and vibrations, from starts that learned potentials proposed, and r²SCAN+rVV10, optB88-vdW and RPBE are single points on those structures. optB88-vdW is close kin to rev-vdW-DF2, so their agreement shows little, and RPBE has no dispersion, so it binds large fragments too weakly. A star marks what is adsorbed. Each fragment is alone in its cell on a clean face, where a film that grows is crowded and rough. Energies are electronic, with no zero-point energy unless they say so. The slab is Hf24Si24, with its lowest 20 atoms held, in a cell of 1.07 nm² by 22.5 Å, with a dipole correction. Its k-mesh is 2×2 shifted for structures and 3×3 for energies, which are extrapolated from a Gaussian smearing of 0.2 eV. Each energy had a search for lower electronic states. rev-vdW-DF2's also tested for a magnet, and the other methods have spin only where it found one. Wavenumbers are with the slab held still, so by the reduced mass the stretch of a bond to one of its atoms is too low, by up to about half where that atom is much the lighter. Reactants and products are each at their lowest found, and apart, from runs that aren't among those timed here. For a metal complex that any cycle doses, a whole silane, H2, O2, O3 and N2O, that is only among the forms in which it lands from the gas. Free molecules and solids were relaxed in rev-vdW-DF2 too, in cells and meshes of their own, and each method has one cutoff for them and the slab. Atoms count as bonded within 1.22 times the sum of their covalent radii plus 0.1 Å, and hollows of different stacking aren't told apart.", "search": "The learned potential PET-MAD began 18 scans and 40 guesses with the bonds half made, and refined the lowest, which it also tried at 24 other places. Another learned potential climbed from 32 copies of the lowest tops. DFT tried 3 of the lowest paths, and a lower one may exist. Moves between sites and conformers are taken to be faster than the step. One calculator jumped between all these structures, which is the likely cause of any warning on its trajectory's energy.", "known_errors": ["Against 15 barriers of small molecules on Ru, Rh, Ir and NiAl, derived from measurements (three are those of functionals that match molecular beams, one of them RPBE), the mean absolute error was 0.41 eV (46% of the mean size) in rev-vdW-DF2, 0.50 (55%) in r²SCAN+rVV10, 0.35 (39%) in optB88-vdW and 0.16 (18%) in RPBE. On average rev-vdW-DF2 put the 7 from the gas 0.56 eV (77%) too low, the 5 splittings on the surface 0.29 eV (31%) too low and the 3 recombinations 0.28 eV (22%) too high. In rev-vdW-DF2, 29 differences between them of over 0.2 eV (0.87 on average) were 58% off, and 86% had the right sign. So rev-vdW-DF2 missed our pass mark (0.2 eV and 25%, with differences under 50% off and 85% right in sign). RPBE met it. Trends between faces are barely tested. No measured case had a halogen, a precursor or a large ligand, or was on Mo or a silicide.", "A random 162 steps were searched again on PET-MAD alone, about three times as hard and from another seed. In rev-vdW-DF2 its top was over 0.1 eV lower (about 14% of a typical barrier) in 24, and that much higher in 11. Only 10 of the lower ones were converged saddles that lead to the products, and those were at most 0.5 eV lower.", "As a test of the program alone, VASP made r²SCAN+rVV10 single points on the same structures for 1099 steps of smaller fragments without spin. Its barriers differed from our DFT code's by a mean 0.004 eV (0.6% of their mean size), and by at most 0.03."], "outcome": "The top is a saddle that was converged on DFT's forces, with a negative curvature along its mode. DFT relaxations from its two sides gave the structures before and after it. Those could stop at 0.05 eV/Å, so either may be a shelf and no true minimum.", "top_above_the_reactants_eV": {"rev-vdW-DF2": 0.0, "r²SCAN+rVV10": 0.01, "optB88-vdW": 0.0, "RPBE": 0.0, "range": "0.01 eV, of values near zero (0.01 eV without RPBE)"}, "top_above_the_free_molecule_eV": {"rev-vdW-DF2": -2.06, "r²SCAN+rVV10": -2.05, "optB88-vdW": -2.04, "RPBE": -0.77, "range": "1.29 eV, 75% of their mean size (0.02 eV without RPBE)", "signs": "agree"}, "reaction_energy_eV": {"rev-vdW-DF2": -0.41, "r²SCAN+rVV10": -0.35, "optB88-vdW": -0.44, "RPBE": -0.4, "range": "0.09 eV, 23% of their mean size (0.09 eV without RPBE)", "signs": "agree"}, "rates": {"about": "By transition-state theory, at kT/h over the highest in free energy of the top and the two sides, with no tunnelling, diffusion or count of equivalent paths. Where two fragments meet, a constant is per site, and is to be multiplied by both coverages. The adsorbate's atoms vibrate harmonically on a rigid slab, with imaginary modes and those under 50 cm⁻¹ raised to that, which understates the entropy of what is loosely bound.", "°C": [200, 300, 400], "forward": {"rev-vdW-DF2_zero_point_change_to_the_top_eV": -0.02, "rev-vdW-DF2_prefactor_over_the_top_at_300_°C_per_s": "1.8e+12", "log10_rate_constant_per_s": {"rev-vdW-DF2": [12.4, 12.4, 12.4], "r²SCAN+rVV10": [12.4, 12.4, 12.4], "optB88-vdW": [12.4, 12.4, 12.4], "RPBE": [12.4, 12.4, 12.4], "range": [0.0, 0.0, 0.0], "range_without_RPBE": [0.0, 0.0, 0.0]}}, "backward": {"rev-vdW-DF2_zero_point_change_to_the_top_eV": 0.0, "rev-vdW-DF2_prefactor_over_the_top_at_300_°C_per_s": "1.3e+12", "log10_rate_constant_per_s": {"rev-vdW-DF2": [7.8, 8.6, 9.1], "r²SCAN+rVV10": [8.3, 9.0, 9.5], "optB88-vdW": [7.4, 8.3, 8.8], "RPBE": [7.9, 8.6, 9.1], "range": [0.9, 0.7, 0.7], "range_without_RPBE": [0.9, 0.7, 0.7]}}, "from_the_gas": {"about": "Of an ideal gas that is trapped at every collision, and then either leaves or takes this step, on 15 sites a nm².", "collisions_per_site_and_s_at_10_Pa": [4900.0, 4500.0, 4100.0], "log10_chance_per_collision": {"rev-vdW-DF2": [0.0, 0.0, 0.0], "r²SCAN+rVV10": [0.0, 0.0, 0.0], "optB88-vdW": [0.0, 0.0, 0.0], "RPBE": [0.0, 0.0, 0.0], "range": [0.0, 0.0, 0.0], "range_without_RPBE": [0.0, 0.0, 0.0]}}}, "in_rev-vdW-DF2": {"apart": {"SiHBr3*": "Br to 1 Hf (×2); Si to 2 Hf; H to 1 Hf", "SiBr3*": "Si to 1 Hf; Br to 1 Hf (×2)", "H*": "H to 2 Hf"}, "along_the_path": {"before": {"eV_against_the_top_on_the_structures_mesh": 0.0, "parting_Si2–H3_Å": 1.68, "bonded": "Br to 1 Hf (×2); Si to 2 Hf; H to 1 Hf"}, "top": {"eV_against_the_top_on_the_structures_mesh": 0.0, "parting_Si2–H3_Å": 1.74, "bonded": "Br to 1 Hf (×2); Si to 2 Hf; H to 1 Hf"}, "after": {"eV_against_the_top_on_the_structures_mesh": -0.37, "parting_Si2–H3_Å": 2.7, "bonded": "Br to 1 Hf (×2); Si to 1 Hf; H to 2 Hf"}}, "at_the_top": {"bonds_to_the_slab_Å": {"Br1–Hf(s)": [2.86], "Si2–Hf(s)": [2.6, 3.15], "H3–Hf(s)": [1.96], "Br4–Hf(s)": [2.71]}, "own_bonds_Å": {"Br1–Si2": 2.48, "Si2–H3": 1.74, "Si2–Br4": 2.55, "Si2–Br5": 2.26}, "bader_charge_e": -1.04, "bader_charges_e": {"Br1": -0.58, "Si2": 1.22, "H3": -0.5, "Br4": -0.55, "Br5": -0.63}, "work_function_eV": {"clean": 4.4, "with_it": 4.8}, "d_band_centre_of_the_bonded_atoms_when_clean_eV": 1.4, "largest_move_of_a_slab_atom_Å": 0.19, "wavenumbers_cm-1": "10i 35 43 71 94 97 101 123 133 213 247 408 448 839 1401", "structure_Å": "Br1 0.00 0.00 2.41; Si2 1.98 -1.28 1.64; H3 2.79 0.08 0.93; Br4 1.09 -3.55 2.39; Br5 3.34 -1.06 3.43; Hf(s) -0.68 0.78 -0.26; Hf(s) 2.34 -0.61 -0.84; Hf(s) 1.67 -3.79 -0.25"}}, "doubts": ["Some of these results are doubtful; see the notes after them."], "notes_on_the_results": {"doubts": ["On PET-MAD the molecule broke as it landed in 32 of 112 tries, so it probably also has a faster way to split than this one."]}, "run_times": ["a search for a fragment's poses with the learned potential PET-MAD (53 atoms): 414 s on 16 vCPUs (AMD EPYC).", "a search for a step's saddles with the learned potential PET-MAD (53 atoms): 686 s on 16 vCPUs (Intel Xeon).", "rev-vdW-DF2 search for a saddle and its ends in our DFT code, with the learned potential PET-MAD choosing the steps, 2 runs (53 atoms): 200 to 1,611 s each on 16 vCPUs (AMD EPYC, Intel Xeon).", "rev-vdW-DF2 relaxation of a slab in our DFT code (48 atoms): 69 s on 16 vCPUs (Intel Xeon).", "rev-vdW-DF2 single point on a slab in our DFT code, with a search for lower electronic states, 3 runs (48 to 53 atoms): 25 to 252 s each on 16 vCPUs (AMD EPYC, Intel Xeon).", "r²SCAN+rVV10 single point on a slab in our DFT code, with a search for lower electronic states, 2 runs (48 to 53 atoms): 90 to 119 s each on 16 vCPUs (AMD EPYC, Intel Xeon).", "optB88-vdW single point on a slab in our DFT code, with a search for lower electronic states, 2 runs (48 to 53 atoms): 34 to 50 s each on 16 vCPUs (AMD EPYC).", "RPBE single point on a slab in our DFT code, with a search for lower electronic states, 2 runs (48 to 53 atoms): 24 to 55 s each on 16 vCPUs (AMD EPYC, Intel Xeon).", "searches for saddles and their ends with a learned potential, and not DFT (53 atoms): 12 s on one shared H100.", "rev-vdW-DF2 force constants of an adsorbate by finite differences in our DFT code (53 atoms): 287 s on 16 vCPUs (AMD EPYC)."]}